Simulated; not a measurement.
{"material": "amorphous Sc₂O₃", "defect": "interstitial Na", "method": "These results are calculated by density functional theory, in the hybrid HSE06 unless a key names another functional. The film is modelled by 6 periodic cells, with no surface, which were chosen from 11 for a low energy and a wide gap. First the learned potential PET-MAD-S 1.6 quenched them from the melt at about 300 K/ps, with springs to keep hot anions from pairing. r²SCAN then aged each by keeping whichever of over 100 local disturbances lowered it, and r²SCAN+rVV10 relaxed it to zero stress. Plain r²SCAN then relaxed its atoms once more. Each site is a random hollow of a cell. The film only relaxes about the defect, and isn't melted or annealed with it, so an impurity that was there during growth may be bonded otherwise. The search can move the defect by a bond or more, and to another place at each charge. Our plane-wave PAW DFT code relaxed each charge at fixed volume and spin, first in r²SCAN (500 eV) from distorted starts and from the neighbouring charges' structures, and then in HSE06 (450 eV) from the best of those, at Γ. Spin–orbit coupling and zero-point motion are left out. Charged cells have Kumagai and Oba's correction, and vertical levels that of Gake et al., both in our own code, with the film's dielectric constants from perturbation theory in r²SCAN, at Γ in one to three of its cells.", "known_error": "In our tests, mostly on vacancies, H and main-group guests in oxides and nitrides, a site's thermodynamic level in HSE06 moved by 0.05 eV in VASP at the same structures (root mean square), by 0.2 in a cell four times as large, and by 0.2 with 60% more starts, which moved a mean of six sites by 0.1. Most hardly moved, and a few by 1 eV or more. Those starts moved HSE06's vertical levels by 0.4 eV, and formation energies in both HSE06 and r²SCAN by 0.2, apart from two sites in Si₃N₄. Where we compared them, HSE06's gaps of such cells lay from about 1.5 eV under measured ones (SiO₂ and AlN) to about 1 over (Nb₂O₅), so whether a level near an edge is in a real film's gap isn't settled.", "check_against_measurements": "In HSE06, eleven vertical levels in amorphous oxides were 0.9 eV from measured absorption, photoemission and detrapping energies (root mean square), which misses our bar of 0.6, though an absorption also has the attraction that these leave out. The error in a change was 1.2 eV, against 2.1 for predicting none. HSE06's thermodynamic levels in two silicate glasses failed against redox potentials in melts: under 80% of pairs were in order, and changes were worse than predicting none. A melt compensates each charge and these cells don't, and the errors follow the defect's charge, by about 1 eV for each unit.", "definitions": "A level is the Fermi level at which two relaxed charges are equal in energy, whatever barrier lies between them. A vertical level keeps the atoms of its first charge, and has no attraction between electron and hole. Each method's edges are its own highest filled and lowest empty levels of the same cell with nothing added. They can be tail states, and they and the film's own traps can lie on the miscoordinated atoms that a fast quench leaves. U is the level at which a charge gains an electron less that at which it loses one. It is given only at sites where every carrier is on or beside the defect, and the spin on the Na changes in both steps with no bond between anions made or broken, so its mean needn't be the difference of the mean levels. A carrier counts as spread if under about half of it lies in a sphere of 15 atoms' volume. So small a cell can't hold a shallow, hydrogen-like state. A state with no unpaired electron is spin-restricted. Each method has its own state of each charge, which is the lowest that it found, except that one with a spread carrier has to be 0.7 eV lower to count, and one with a carrier trapped elsewhere 0.5 eV. Charges that weren't tried can be lower, as the film itself can trap further carriers. A bond is any contact within 0.45 Å of the covalent radii's sum that no third atom bridges at over 80°. Formation energies have the Fermi level at the method's own valence edge, and exchange atoms with bcc Na. They leave out what the glass itself gained, where undoing the defect shows a gain. If the Na held all the change, its formal valence would be the charge. An atom's spin or share is that in its Voronoi cell.", "charges_tried": ["+1", "0"], "site": "3 of 6", "place_angstrom": [6.34, 4.09, 9.32], "the_host_cells_atoms_by_number_of_bonds_in_r2scan": {"O": {"3": 7, "4": 50, "5": 6}, "Sc": {"5": 7, "6": 29, "7": 6}}, "structure_before_relaxing_made_from_the_r2scan_host": {"lattice_angstrom": [[10.972, 0.239, -0.041], [0.236, 10.695, 0.01], [-0.048, 0.009, 10.808]], "positions_angstrom": {"O1": [4.18, 3.76, 8.28], "O2": [5.96, 6.38, 5.42], "O3": [0.23, 6.99, 4.33], "O4": [0.62, 2.57, 6.99], "O5": [9.85, 4.39, 8.11], "O6": [0.27, 7.98, 7.55], "O7": [0.22, 4.17, 4.36], "O8": [7.71, 6.17, 3.17], "O9": [1.71, 3.65, 9.35], "O10": [9.76, 1.34, 1.84], "O11": [8.09, -0.69, 7.94], "O12": [7.61, 0.47, 4.57], "O13": [7.88, 9.4, 2.67], "O14": [1.5, 1.31, 2.19], "O15": [1.94, 10.64, 6.9], "O16": [4.22, 0.92, 4.02], "O17": [9.3, 4.05, 2.15], "O18": [-0.25, 9.26, 2.39], "O19": [7.07, 4.14, 0.46], "O20": [6.58, 1.28, 6.84], "O21": [6.93, 5.18, 7.94], "O22": [2.82, 6.62, 3.83], "O23": [0.93, 1.33, 10.35], "O24": [1.37, 5.54, 7.01], "O25": [4.03, 7.01, 0.28], "O26": [11.72, 9.63, -0.66], "O27": [4.0, 6.42, 8.24], "O28": [6.54, 8.11, 7.61], "O29": [1.69, 6.77, 1.56], "O30": [8.19, 8.28, 5.46], "O31": [10.54, 9.99, 5.22], "O32": [5.22, 7.27, 2.76], "O33": [5.82, 3.65, 5.78], "O34": [2.28, 9.43, 1.46], "O35": [6.67, 1.41, 1.3], "O36": [9.64, 6.09, 6.08], "O37": [5.17, 10.01, 1.73], "O38": [3.79, 4.3, 0.58], "O39": [10.69, 11.37, 8.3], "O40": [10.3, 1.82, 4.45], "O41": [3.21, 4.38, 5.56], "O42": [4.7, 4.45, 3.07], "O43": [3.5, 8.24, 6.4], "O44": [3.96, 1.74, 12.04], "O45": [5.71, 9.26, 9.97], "O46": [1.3, 6.37, 9.72], "O47": [8.92, 2.56, 9.82], "O48": [8.96, 7.36, 8.43], "O49": [3.56, 0.89, 9.41], "O50": [3.49, 1.9, 6.35], "O51": [9.5, 5.49, 10.38], "O52": [1.06, 3.85, 1.47], "O53": [8.34, 4.19, 4.85], "O54": [7.43, 7.45, 0.47], "O55": [6.28, 1.52, 9.4], "O56": [2.64, -1.31, 4.02], "O57": [9.92, 6.72, 1.88], "O58": [9.0, 9.52, 10.46], "O59": [2.86, 8.79, 9.02], "O60": [5.72, 9.3, 4.69], "O61": [5.0, 10.31, 7.2], "O62": [8.97, 2.26, 6.78], "O63": [6.28, 2.6, 3.51], "Sc64": [11.25, 5.75, 11.49], "Sc65": [3.24, 5.11, 9.64], "Sc66": [3.38, 10.79, 2.51], "Sc67": [5.12, 5.11, 7.04], "Sc68": [10.87, 2.71, 8.92], "Sc69": [2.15, 8.03, 10.79], "Sc70": [1.43, 8.18, 3.07], "Sc71": [5.54, 8.17, 0.94], "Sc72": [7.47, 2.34, 5.36], "Sc73": [6.38, 11.13, 3.12], "Sc74": [3.35, -0.17, 5.74], "Sc75": [2.03, 10.66, 8.92], "Sc76": [9.13, 8.59, 1.39], "Sc77": [4.24, 7.82, 4.6], "Sc78": [8.17, 4.42, 9.31], "Sc79": [-0.04, 2.64, 2.84], "Sc80": [10.2, 9.48, 8.8], "Sc81": [10.64, 6.22, 8.31], "Sc82": [-0.76, 7.9, 5.8], "Sc83": [5.21, 0.51, -0.06], "Sc84": [6.48, 4.84, 4.14], "Sc85": [7.56, 8.52, 9.39], "Sc86": [4.33, 2.88, 4.68], "Sc87": [2.22, 7.37, 7.64], "Sc88": [1.61, 5.48, 4.97], "Sc89": [9.98, 3.91, 6.11], "Sc90": [9.64, 5.66, 3.78], "Sc91": [8.02, 1.26, 8.33], "Sc92": [7.74, 6.69, 6.81], "Sc93": [9.41, 0.14, 3.63], "Sc94": [11.11, 11.64, 6.27], "Sc95": [8.35, 2.48, 0.98], "Sc96": [6.69, -0.76, 6.32], "Sc97": [8.23, 5.66, 1.2], "Sc98": [5.38, 3.2, 1.54], "Sc99": [2.4, 3.46, 7.21], "Sc100": [3.68, 5.93, 2.04], "Sc101": [4.72, 8.59, 8.21], "Sc102": [2.25, 2.61, 11.27], "Sc103": [7.01, 8.0, 3.85], "Sc104": [4.85, 1.64, 7.94], "Sc105": [0.61, 10.67, 1.03], "Na106": [6.34, 4.09, 9.32]}}, "gap_in_hse06_ev": 5.31, "gap_in_r2scan_ev": 3.99, "levels": [{"charges": "+1/0", "above_valence_edge_in_hse06_ev": 4.63, "below_conduction_edge_in_hse06_ev": 0.68, "above_valence_edge_in_r2scan_ev": 3.72, "notes_on_hse06": ["Here a carrier lies mainly on the film's atoms beyond the defect's first neighbours at charge 0, in a trap that the film has anyway or that the defect made."]}], "states_in_hse06": [{"charge": "+1", "unpaired_electrons": 0, "lowest_of_the_charges_tried_at_fermi_levels": "below 4.63 eV", "formation_energy_in_r2scan_ev": -2.98, "correction_included_in_hse06_ev": 0.2, "bonds_of_the_added_Na": "O at 2.15, O at 2.19, O at 2.29, O at 2.40, O at 2.50 Å", "unpaired_electrons_tried_in_either_method": [0], "starts": {"HSE06": 2, "r²SCAN": 8}, "largest_force_ev_per_angstrom": 0.023, "relaxed_positions_of_atoms_that_moved_over_0.15_angstrom": {"O6": [0.14, 7.95, 7.63], "O19": [7.01, 4.14, 0.65], "O21": [6.79, 5.09, 7.97], "O36": [9.55, 6.07, 5.95], "O47": [8.86, 2.71, 9.76], "O48": [8.77, 6.93, 8.48], "O51": [9.64, 5.47, 10.45], "O58": [9.08, 9.35, 10.43], "Sc65": [3.11, 5.18, 9.62], "Sc67": [5.0, 5.11, 6.95], "Sc78": [8.37, 4.69, 9.15], "Na106": [5.71, 3.82, 9.69]}}, {"charge": "0", "unpaired_electrons": 1, "carriers": "some trapped elsewhere in the film", "lowest_of_the_charges_tried_at_fermi_levels": "above 4.63 eV", "formation_energy_in_r2scan_ev": 0.74, "bonds_of_the_added_Na": "O at 2.14, O at 2.19, O at 2.30, O at 2.40, O at 2.48 Å", "atoms_with_most_spin": [{"atom": "Sc87", "spin": 0.33, "from_the_added_atom_angstrom": 5.5, "bonds": "O at 2.03, O at 2.12, O at 2.13, O at 2.15, O at 2.16, O at 2.72 Å"}, {"atom": "Sc88", "spin": 0.28, "from_the_added_atom_angstrom": 6.4, "bonds": "O at 2.01, O at 2.06, O at 2.09, O at 2.12, O at 2.16 Å"}], "other_minima": [{"uncorrected_energy_over_this_in_hse06_ev": 0.41, "unpaired_electrons": 1}], "unpaired_electrons_tried_in_either_method": [1], "starts": {"HSE06": 3, "r²SCAN": 15}, "largest_force_ev_per_angstrom": 0.029, "relaxed_positions_of_atoms_that_moved_over_0.15_angstrom": {"O6": [0.12, 7.91, 7.66], "O19": [7.01, 4.13, 0.64], "O21": [6.78, 5.07, 7.96], "O38": [3.87, 4.32, 0.45], "O43": [3.63, 8.35, 6.41], "O48": [8.74, 6.89, 8.51], "O51": [9.65, 5.42, 10.45], "O58": [9.07, 9.33, 10.43], "Sc65": [3.08, 5.19, 9.59], "Sc67": [4.98, 5.11, 6.93], "Sc78": [8.35, 4.69, 9.15], "Sc87": [2.18, 7.43, 7.47], "Na106": [5.69, 3.83, 9.69]}}]}